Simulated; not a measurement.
{"formula": "C12H12Br2CdN2O2", "space_group": "P-1", "property": "one free layer's structure and bands, and the energy to peel it off the crystal", "method": {"name": "r²SCAN+rVV10, with HSE06 for the gap that is marked so", "program": "dft", "known_error": "In our tests its exfoliation energies lay within the wide scatter of measurements for three crystals and 35% under the one measurement for a fourth, the gaps of 11 monolayers were on average a fifth narrower than tunnelling spectra give on a substrate (which itself narrows them), and the ionisation energies of three dichalcogenides were within 0.15 eV of the usual values on a substrate, so that with the narrow gaps their affinities came out 0.4 to 0.6 eV too large, while wide-gap BN's ionisation energy was 1.5 eV too small. Those tests were all without HSE06."}, "notes": ["Here k is in the reciprocal vectors of the layer's cell.", "The layer's values leave out spin–orbit coupling.", "The shortest contact between the crystal's layers is H–H.", "The layer was relaxed with about 14 Å of vacuum between its images, keeping its symmetry, and wasn't tested for distortions or unstable vibrations. Its cell is converged to about 0.3% by its stress, with any steps made between relaxations in fixed cells.", "The space group and the ground state are the bulk crystal's, as are the sizes of the errors in the later notes, though their warnings about the method hold for the layer too.", "The remaining notes are on the crystal's structure and ground state.", "The gap in r²SCAN+rVV10 is typically 20 to 30% too narrow, by our tests."], "caution": "Some of these results are doubtful; see the notes after them.", "values": {"exfoliation_energy_meV_per_Å2": 20.5, "exfoliation_energy_meV_per_atom": 26, "layer_band_gap_eV": 2.84, "layer_gap_is_direct": null, "layer_least_direct_gap_eV": 2.87, "layer_least_direct_gap_at": "k = (0, 0.5)", "layer_band_gap_hse06_eV": 3.58, "layer_ionisation_energy_eV": 5.22, "layer_electron_affinity_eV": 2.39, "layer_magnetic_order": "none", "layer_thickness_between_outermost_nuclei_Å": 9.45, "layer_strain_when_freed_percent": {"least": -2.3, "greatest": 1.8}, "layer_spacing_in_the_crystal_Å": 7.89, "shortest_contact_between_layers_Å": 2.23}, "structure": {"free_layer": {"layer_group_in_its_standard_setting": "p-1", "cell": {"a": 3.963, "b": 10.075, "gamma": 98.66}, "columns": ["element", "x", "y", "height_Å"], "atoms": [["N", 0.9285, 0.8146, -1.741], ["N", 0.0715, 0.1854, 1.741], ["H", 0.6763, 0.7989, -4.725], ["H", 0.0471, 0.7191, -4.647], ["H", 0.9358, 0.9674, -3.181], ["H", 0.3037, 0.8901, -3.136], ["H", 0.2798, 0.4799, -2.316], ["H", 0.0655, 0.308, -0.65], ["H", 0.9345, 0.692, 0.65], ["H", 0.7202, 0.5201, 2.316], ["H", 0.6963, 0.1099, 3.136], ["H", 0.0642, 0.0326, 3.181], ["H", 0.9529, 0.2809, 4.647], ["H", 0.3237, 0.2011, 4.725], ["Cd", 0.0, 0.0, 0.0], ["C", 0.8622, 0.7641, -4.057], ["C", 0.0261, 0.8709, -3.066], ["C", 0.7498, 0.6988, -1.929], ["C", 0.3766, 0.4884, -1.303], ["C", 0.6162, 0.5988, -0.932], ["C", 0.2599, 0.3906, -0.375], ["C", 0.7401, 0.6094, 0.375], ["C", 0.3838, 0.4012, 0.932], ["C", 0.6234, 0.5116, 1.303], ["C", 0.2502, 0.3012, 1.929], ["C", 0.9739, 0.1291, 3.066], ["C", 0.1378, 0.2359, 4.057], ["O", 0.6839, 0.6598, -3.215], ["O", 0.3161, 0.3402, 3.215], ["Br", 0.5579, 0.1176, -1.488], ["Br", 0.4421, 0.8824, 1.488]], "relaxed_in": "r²SCAN+rVV10"}, "bulk_crystal": {"cell": {"a": 4.011, "b": 7.966, "c": 9.972, "alpha": 83.56, "beta": 83.28, "gamma": 84.32}, "sites": [["N", "2i", 0.0224, 0.2136, 0.7972], ["H", "2i", 0.0359, 0.6003, 0.0653], ["H", "2i", 0.0717, 0.909, 0.6873], ["H", "2i", 0.1689, 0.4154, 0.332], ["H", "2i", 0.1951, 0.5907, 0.7535], ["H", "2i", 0.3896, 0.6125, 0.1505], ["H", "2i", 0.3374, 0.7063, 0.5263], ["Cd", "1a", 0, 0, 0], ["C", "2i", 0.0242, 0.508, 0.7216], ["C", "2i", 0.1151, 0.6182, 0.1634], ["C", "2i", 0.1921, 0.2382, 0.6802], ["C", "2i", 0.264, 0.9472, 0.6072], ["C", "2i", 0.3555, 0.1132, 0.5914], ["C", "2i", 0.409, 0.8349, 0.5164], ["O", "2i", 0.2161, 0.4004, 0.6263], ["Br", "2i", 0.4208, 0.188, 0.1024]], "relaxed_in": "r²SCAN+rVV10", "starting_structure": "a measured one from the Crystallography Open Database"}}, "ground_state": {"method": "r²SCAN+rVV10", "program": "dft", "energy_above_hull_meV_per_atom": 217, "magnetic_order": "none"}, "notes_on_the_results": {"notes": ["The layer's gap comes out indirect, with its valence top at Γ and its conduction bottom at k = (0, 0.5), but by under 0.1 eV, too little for the method to settle.", "In HSE06, by the DFT code, at the same positions and without spin–orbit coupling, the layer's gap is 3.58 eV, direct or nearly so. The crystal's gap in HSE06 is 3.48 eV."]}, "run_times": {"this_property": ["r²SCAN+rVV10 single point, 17 runs (31 atoms): from 8 s (72 k-points) to 15 s (18 k-points, cell with vacuum) on 16 vCPUs (AMD EPYC), summing to 2.8 min.", "r²SCAN+rVV10 relaxation in a fixed cell, 10 runs (31 atoms): from 13 s (18 k-points, cell with vacuum, 6 steps) to 35 s (18 k-points, cell with vacuum, 9 steps) on 16 vCPUs (AMD EPYC), summing to 4.1 min.", "r²SCAN+rVV10 single point with band energies, 2 runs (31 atoms, 18 k-points, cell with vacuum): 18 s (bands at 28 k-points) and 22 s (bands at 53 k-points) on 16 vCPUs (AMD EPYC).", "HSE06 single point with band energies (31 atoms, 10 k-points, bands at 4 k-points, cell with vacuum): 29 s on 32 vCPUs (AMD EPYC).", "HSE06 single point with band energies (31 atoms, 36 k-points, bands at 2 k-points): 29 s on 16 vCPUs (AMD EPYC).", "Together these used 2.4 vCPU-hours."]}}